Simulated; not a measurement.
{"formula": "PbF2", "space_group": "Fm-3m", "property": "sound speeds, the Debye temperature, and rough estimates of the thermal conductivity", "method": {"name": "Christoffel's equation for sound, starting from the crystal as relaxed in AM05", "program": "VASP 6.6.1", "run_in": "AM05", "by_quantity": ["Debye temperature, longitudinal speed of sound, transverse speed of sound: AM05, from the elastic constants"], "in_general": "The elastic constants, from strained cells in the ground state's own method, give the speeds and the Debye temperature. Cahill's model gives the conductivity of a glass, and Slack's formula a rough one for the crystal, with no scattering calculated and the anharmonicity guessed from Poisson's ratio. In our test on 51 measured crystals, with r²SCAN's elastic constants, Slack's was typically off by a factor of 2.6, either way. The ground state's own program gives the stresses. Our own scripts fit the elastic constants to them, and apply the published formulas."}, "structure": {"cell": {"a": 5.932}, "sites": [["Pb", "4a", 0, 0, 0], ["F", "8c", 0.25, 0.25, 0.25]], "relaxed_in": "AM05", "starting_structure": "a measured one from the Crystallography Open Database"}, "values": {"longitudinal_sound_speed_of_a_polycrystal_in_km/s": 3.63, "shear_sound_speed_of_a_polycrystal_in_km/s": 1.74, "Debye_mean_of_the_sound_speeds_in_km/s": 1.96, "highest_sound_speed_in_any_direction_in_km/s": 3.72, "lowest_sound_speed_in_any_direction_in_km/s": 1.66, "acoustic_impedance_of_a_polycrystal_in_MRayl": 28.3, "Debye_temperature_from_the_elastic_constants_in_K": 225, "least_lattice_thermal_conductivity_at_300_K_by_Cahill's_model_in_W/(m_K)": 0.56, "lattice_thermal_conductivity_at_300_K_by_Slack's_formula_in_W/(m_K)": 2.6}, "notes_on_the_results": {"notes": ["Sound, from the elastic constants by VASP's AM05: in a polycrystal 3.63 km/s lengthwise and 1.74 in shear, from a bulk modulus of 71.1 GPa, a shear modulus of 23.7 GPa and a density of 7.80 g/cm³. Its acoustic impedance is 28.3 MRayl.", "The three waves' speeds in km/s are 3.72, 1.66 and 1.66 along a. Over all directions they range from 1.66 to 3.72.", "Debye temperature: 225 K, from a mean speed of 1.96 km/s, which is over the single crystal's directions and weights the slowest waves most.", "Cahill's model gives 0.56 W/(m K) at 300 K for the conductivity that its lattice would have as a glass, which is roughly the least that it could have.", "Slack's formula gives 2.6 W/(m K) at 300 K, for 3 atoms in the primitive cell and a Grüneisen parameter of 2.13, which is only guessed from Poisson's ratio, 0.35. No scattering of phonons was calculated."]}, "run_times": {"this_calculation": ["The learned potential PET-OMat, finite-difference Hessian to precondition DFT's relaxation, 2 runs (3 atoms): 9 s each on 4 vCPUs (AMD EPYC).", "VASP, AM05 relaxation in a fixed cell for the elastic constants, 2 runs (3 atoms, 7×7×7 k-mesh): 24 s (2 steps) and 44 s (3 steps) on 16 vCPUs.", "Together these used 19 vCPU-minutes."]}}